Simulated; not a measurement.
{"formula": "Rb2TeBr6", "space_group": "I4/m", "property": "Seebeck coefficient against doping and temperature", "of": {"carriers": "electrons"}, "method": {"name": "Boltzmann equation at a constant relaxation time, on HSE06's bands with spin–orbit coupling, as our own script fitted them to its levels and r²SCAN's", "program": "The DFT code and BoltzTraP2 26.3.1", "known_error": "In our only tests with gaps over 1 eV in r²SCAN, on three oxides and TiCoSb, whose gaps reach 2.2 eV, it fell short of all 14 measured coefficients, typically by a third."}, "notes": ["BoltzTraP2 interpolated the bands from 280 k-points that symmetry leaves distinct, and misses further points near the edges by about 1 meV.", "Each mass is that of one parabolic band with as many electrons and the same conductivity or Seebeck coefficient.", "The values without an axis are for grains of all orientations side by side.", "While one sign of carrier conducts, the coefficient depends on how the relaxation time changes with energy, and not on its length. The second set of values has scattering in proportion to the density of states, which in doped crystals missed measurements by more, nearly always falling short, and sometimes had the wrong sign.", "The highest power factor is sought among the dopings of 10¹⁷ to 10²¹ per cm³ that give the coefficient the carriers' own sign, and leave the Fermi level within 0.5 eV of the gap.", "Doping only moves the Fermi level in the static crystal's bands, which is crude at 10²¹ per cm³. Phonon drag and polarons are left out, and whether the crystal can be so doped or so heated isn't calculated.", "The remaining notes are on the crystal's structure and ground state.", "The gap of a halide in r²SCAN+rVV10 is typically 25 to 35% too narrow, by our tests."], "values": {"net_doping_per_cm3": [1e+18, 1e+19, 1e+20, 1e+21], "seebeck_coefficient_microvolt_per_K": {"300 K": [-522, -326, -146, -40], "600 K": [-615, -417, -226, -69], "900 K": [-664, -466, -270, -89]}, "seebeck_coefficient_with_scattering_by_density_of_states_microvolt_per_K": {"300 K": [-467, -272, -100, 15], "600 K": [-553, -355, -165, -10], "900 K": [-603, -405, -210, -36]}, "seebeck_coefficient_by_axis_microvolt_per_K": {"a": {"300 K": [-522, -326, -146, -39], "600 K": [-615, -417, -226, -69], "900 K": [-664, -466, -270, -89]}, "c": {"300 K": [-522, -326, -146, -41], "600 K": [-616, -418, -227, -70], "900 K": [-665, -467, -271, -90]}}, "conductivity_over_relaxation_time_1e18_per_ohm_m_s": {"300 K": [0.056, 0.56, 5.3, 36], "600 K": [0.048, 0.48, 4.6, 31], "900 K": [0.038, 0.38, 3.7, 26]}, "conductivity_over_relaxation_time_by_axis_1e18_per_ohm_m_s": {"a": {"300 K": [0.055, 0.54, 5.2, 35], "600 K": [0.047, 0.47, 4.5, 30], "900 K": [0.038, 0.37, 3.6, 26]}, "c": {"300 K": [0.058, 0.58, 5.6, 38], "600 K": [0.05, 0.5, 4.8, 33], "900 K": [0.04, 0.4, 3.9, 28]}}, "fermi_level_above_the_conduction_band_bottom_eV": {"300 K": [-0.09, -0.03, 0.05, 0.23], "600 K": [-0.25, -0.12, 0.01, 0.21], "900 K": [-0.43, -0.25, -0.06, 0.18]}, "conductivity_mass_in_electron_masses": {"300 K": [0.51, 0.51, 0.53, 0.78], "600 K": [0.59, 0.59, 0.62, 0.9], "900 K": [0.73, 0.73, 0.76, 1.1]}, "seebeck_mass_in_electron_masses": {"300 K": [1.2, 1.3, 1.3, 1.3], "600 K": [1.3, 1.3, 1.3, 1.2], "900 K": [1.2, 1.2, 1.2, 1.1]}, "highest_power_factor_over_relaxation_time_1e10_W_per_m_K2_s": {"300 K": 11, "600 K": 26, "900 K": 34}, "doping_at_that_power_factor_per_cm3": {"300 K": 1e+20, "600 K": 2e+20, "900 K": 3e+20}, "seebeck_coefficient_at_that_power_factor_microvolt_per_K": {"300 K": -139, "600 K": -160, "900 K": -177}, "gap_of_these_bands_eV": 2.44}, "structure": {"cell": {"a": 7.484, "c": 10.95}, "sites": [["Rb", "4d", 0, 0.5, 0.25], ["Te", "2a", 0, 0, 0], ["Br", "4e", 0, 0, 0.248], ["Br", "8h", 0.2205, 0.287, 0]], "relaxed_in": "r²SCAN+rVV10", "starting_structure": "a calculated one from the Materials Project"}, "ground_state": {"method": "r²SCAN+rVV10", "program": "dft", "energy_above_hull_meV_per_atom": 0, "magnetic_order": "none"}, "notes_on_the_results": {"notes": ["The bands are r²SCAN's, corrected by a fit to HSE06's own levels at 50 k-points. Near the edges the fit misses a point that is left out of it by about 1 meV, on average.", "The bands have a gap of 2.44 eV, against a gap of 2.06 eV in r²SCAN with spin–orbit coupling.", "Within 0.3 eV of their bottom, the conduction bands have minima at the zone-boundary point k = (0.5, 0, 0.5) (4 valleys) and at Γ (one valley, 0.21 eV higher). Here k is in the reciprocal axes of the conventional cell. Valleys with a barrier of under 15 meV between them count as one."]}, "run_times": {"this_property": ["r²SCAN single point, 2 runs (9 atoms): 5 s (3×3×3 k-mesh) and 8 s (5×5×5 k-mesh) on 4 vCPUs (AMD EPYC).", "r²SCAN single point with band energies, 2 runs (9 atoms, 3×3×3 k-mesh): 11 s (bands at 45 k-points) and 12 s (bands at 55 k-points) on 4 vCPUs (AMD EPYC).", "r²SCAN+SOC single point with band energies, 4 runs (9 atoms, 3×3×3 k-mesh): from 9 s (bands at 21 k-points) to 51 s (bands at 121 k-points) on 16 vCPUs, summing to 1.7 min.", "r²SCAN+SOC single point with band energies (9 atoms, 3×3×3 k-mesh, bands at 5 k-points): 15 s on 4 vCPUs (Intel Xeon).", "Gaussian-process model of a hybrid's correction to the bands, 3 runs: 1 to 2 s each on 4 vCPUs (AMD EPYC), summing to 4 s.", "HSE06+SOC single point with band energies, 2 runs (9 atoms, 16 k-points, light settings): 67 s (bands at 25 k-points) and 70 s (bands at 20 k-points) on 16 vCPUs (AMD EPYC).", "BoltzTraP2, band interpolation and Boltzmann transport (9 atoms, 8 bands, 280 irreducible k-points): 4 s on 4 vCPUs (AMD EPYC).", "BoltzTraP2, band interpolation and search for valleys (9 atoms, 8 bands, 280 irreducible k-points): 2 s on 4 vCPUs (AMD EPYC).", "Together these used 68 vCPU-minutes."]}}